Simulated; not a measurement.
{"formula": "Lu2CoAl3", "space_group": "P6_3/mmc", "property": "relaxed structure and formation energy", "method": {"name": "r²SCAN", "program": "dft", "known_error": "On magnetic metals in our tests, it missed measured formation enthalpies by 0.08 eV per atom and volumes by 2% on average. Its competing phases and elements may have used one too. Put on one zero, their energies agreed within 0.13 meV per atom in nine of ten, but about one magnetic run in fifty ended in another state."}, "notes": ["A learned potential took the relaxation's first steps, and DFT finished it. No distortion of lower symmetry was looked for, except any that an order of spins or orbitals brings, so the crystal may be unstable against one.", "The hull is built from a list of measured and predicted phases of these elements, in the same method. Most of those were relaxed by a learned potential and then loosely by DFT, which in a few left the potential's cell as it was.", "In our tests the cohesive energies of 22 transition metals missed by 0.4 eV per atom on average, and a compound carries its elements' errors in proportion.", "The states at the Fermi level are averaged over about 0.1 eV.", "The relaxed crystal is itself among the listed phases, one from the Materials Project.", "r²SCAN puts the magnetic metals Cr, Fe and Co too low in energy beside many of their compounds, so one that has been made can seem unstable, most of all where that element is among its competing phases. In our tests, the formation energies of CoSb, Co₂P, Zr₂Co, HfCo₂, FeGe, FeSi and Cr₃Si lay about 0.1 to 0.2 eV per atom above measured ones, but those of Pt's alloys with Cr or Fe (CrPt₃, FePt, FePt₃ and Fe₃Pt) lay about as far below.", "r²SCAN can give a metal moments that are too large, or that the real one lacks, and can choose the wrong order."], "caution": "Some of these results are doubtful; see the notes after them.", "values": {"formation_energy_eV_per_atom": -0.507, "energy_above_hull_meV_per_atom": 0, "cohesive_energy_eV_per_atom": 4.53, "band_gap_eV": 0.0, "states_at_fermi_level_per_eV_per_atom": 0.42, "unenhanced_sommerfeld_coefficient_mJ_per_K2_per_mol_of_atoms": 1.0, "density_g_per_cm3": 7.65, "volume_Å3_per_atom": 17.72, "magnetic_order": "antiferromagnetic", "kind_of_order_is_decided_in_this_method": true, "net_moment_μB_per_formula_unit": 0.0, "dimensions_of_bonding": 3, "is_polar": false, "nearest_neighbours_Å": {"Co–Al": 2.62, "Lu–Al": 3.05}, "neighbours": {"Lu": "9 Al (3 at 3.05 and 6 at 3.15 Å), 3 Co at 3.14 Å and 4 Lu (3 at 3.25 and 1 at 3.27 Å)", "Co": "6 Al at 2.62 Å and 6 Lu at 3.14 Å [icosahedron]", "Al": "2 Co at 2.62 Å, 4 Al (2 at 2.64 and 2 at 2.73 Å) and 6 Lu (2 at 3.05 and 4 at 3.15 Å) [icosahedron]"}, "lowest_mixture_of_other_formulas": [{"formula": "Lu3Co2Al5", "space_group": "P4/mbm", "share_of_atoms": 0.833, "formation_energy_eV_per_atom": -0.508, "structure_is_by_analogy": true}, {"formula": "LuAl", "space_group": "Pbcm", "share_of_atoms": 0.167, "formation_energy_eV_per_atom": -0.445, "structure_is_from": "the Materials Project"}], "energy_above_that_mixture_meV_per_atom": -10}, "structure": {"cell": {"a": 5.376, "c": 8.494}, "sites": [["Lu", "4f", "1/3", "2/3", 0.0576], ["Co", "2a", 0, 0, 0], ["Al", "6h", 0.8361, 0.6722, 0.25]], "relaxed_in": "r²SCAN", "before_relaxation": {"source": "a calculated one from the Materials Project", "space_group": "P6_3/mmc", "cell": {"a": 5.377, "c": 8.468}, "sites": [["Lu", "4f", "1/3", "2/3", 0.0574], ["Co", "2a", 0, 0, 0], ["Al", "6h", 0.8366, 0.6732, 0.25]]}}, "notes_on_the_results": {"notes": ["The formation energy is relative to hcp Lu (ferromagnetic in r²SCAN, unlike the real metal; the moments lower it by about 25 meV per atom), ferromagnetic fcc Co (lower in r²SCAN than its usual form) and fcc Al.", "Learned potentials relaxed some other structures of this formula and put them higher, and DFT didn't calculate them, so one may still be lower.", "A non-collinear magnetic order, of which none was calculated, is likely to be lower.", "In its magnetic order, a distortion strains the crystal by up to 0.2%, which is averaged out in the structure that is given."]}, "run_times": {"relaxation_and_ground_state": ["r²SCAN single point, 4 runs (12 atoms): from 11 s (320 k-points, light settings) to 25 s (320 k-points, spin-polarised, light settings) on 4 vCPUs (AMD EPYC), summing to 78 s.", "r²SCAN single point, 10 runs (spin-polarised): from 9 s (12 atoms, 8×8×8 k-mesh, light settings) to 48 s (24 atoms, 300 k-points) on 16 vCPUs (AMD EPYC), summing to 4.2 min.", "r²SCAN relaxation, 2 runs (spin-polarised, 5 steps): 20 s (12 atoms, 245 k-points) and 28 s (24 atoms, 90 k-points) on 16 vCPUs (AMD EPYC).", "r²SCAN single point with band energies (24 atoms, 300 k-points, bands at 120 k-points, spin-polarised): 2.2 min on 16 vCPUs (AMD EPYC).", "Together these used 2.0 vCPU-hours."]}}